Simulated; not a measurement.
{"formula": "CsI", "space_group": "Pm-3m", "property": "the electronic and static permittivities, Born charges and optical vibrations at Γ", "method": {"name": "the dielectric response, starting from the crystal as relaxed in revPBE", "program": "our DFT code", "run_in": "revPBE", "as_run": ["Our DFT code calculated the response to a field and the vibrations at Γ by perturbation theory in revPBE, for the relaxed crystal."], "by_quantity": ["birefringence: revPBE, of the electrons alone, at long wavelengths; in size", "refractive index: revPBE, of the electrons alone, at long wavelengths"], "in_general": "Perturbation theory gives the electronic permittivity and, except in most magnets, the Born charges. Where it can't take the ground state's functional, another stands in. Harmonic vibrations give the ions' part. Against measurements, r²SCAN's electronic permittivity was typically 5% off (HSE06's 2%), at worst 31% high or 66% low, and the top frequency 3%. Across 120 crystals, r²SCAN's static permittivity was typically 4% off below 20, and 21% above. Our DFT code gives the electrons' response and force constants. A repeat uses VASP. Our own scripts take slopes where runs give only forces or Berry phases, impose symmetry and sum rules, find the modes, and apply Gonze and Lee's formulas."}, "notes": ["Our DFT code calculated the response to a field and the vibrations at Γ by perturbation theory in revPBE, for the relaxed crystal."], "structure": {"cell": {"a": 4.827}, "sites": [["Cs", "1a", 0, 0, 0], ["I", "1b", 0.5, 0.5, 0.5]], "relaxed_in": "revPBE", "starting_structure": "a measured one from the Crystallography Open Database"}, "values": {"electronic_permittivity": 2.94, "static_permittivity": 13.7, "refractive_index": 1.714, "birefringence": 0, "lowest_optical_vibration_at_Γ_in_cm⁻¹": 33, "highest_vibration_at_Γ_without_the_longitudinal_shift_in_cm⁻¹": 33, "highest_vibration_at_Γ_with_the_longitudinal_shift_in_cm⁻¹": 72}, "notes_on_the_results": {"notes": ["Electronic permittivity ε∞, with the ions held: 2.94. Well below the gap and above the vibrations, the mean gives a refractive index of 1.714.", "Born charges in e, as means over directions: Cs +1.33, I −1.33.", "Static permittivity, with the ions free and the cell held: 13.7. The ions' part comes from the vibration at 33 cm⁻¹, whose kinetic energy is 51% I and 49% Cs.", "Optical vibrations at Γ, without the longitudinal shift, in cm⁻¹: 33* (×3). Those marked * are infrared-active. With the field that a long polar wave brings, the highest frequency in any direction is 72 cm⁻¹."]}, "run_times": {"this_calculation": ["Our DFT code, revPBE DFPT Γ-point phonons, permittivity and Born charges with their ground state (2 atoms, 5×5×5 k-mesh, 6×6×6 k-mesh for the field's response in a reduced basis): 9 s on 4 vCPUs (Intel Xeon)."]}}